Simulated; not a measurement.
{"step": "Cu(hfac)(cod)* + H* → Cu(cod)* + Hhfac*", "covered_by": "H*, 25 in the cell, or 13.7 a nm²", "abbreviations": {"cod": "1,5-cyclooctadiene, C8H12", "Hhfac": "hexafluoroacetylacetone (enol), C5H2O2F6", "hfac": "hexafluoroacetylacetonate, C5HO2F6"}, "face": "θ-CuAl₂(001)", "about": "Part of a network of reactions for the thermal atomic layer deposition of CuAl2 on itself. The slab was cut from the crystal at rev-vdW-DF2's lattice (a = 6.044, c = 4.870 Å), and is 7.1 Å thick, with its lowest 55% of atoms held and Al outermost. In rev-vdW-DF2 it had the lowest surface energy of 29 endings of 9 low-index faces that aren't polar, each in its smallest cell, at chemical potentials midway between those of the film's equilibria with its two neighbouring solids. In rev-vdW-DF2's tests of this slab with Cl, CO and an adatom, a finer k-mesh than the energies' moved an energy of adsorption by up to 0.07 eV (5.8%), a wider cell (where the site was the same) by 0.02 eV (1.8%), and more held layers by 0.10 eV (8.0%), where the percentages are of those energies' mean size. The film is taken to be this form of the crystal, though it may grow in another, or be amorphous.", "method": "Plane-wave PAW DFT in our DFT code. rev-vdW-DF2 made the structures and vibrations, from starts that learned potentials proposed, and r²SCAN+rVV10, optB88-vdW and RPBE are single points on those structures. optB88-vdW is close kin to rev-vdW-DF2, so their agreement shows little. RPBE has no dispersion, so it binds large fragments too weakly, to the slab and to each other. A star marks what is adsorbed. Energies are electronic, with no zero-point energy unless they say so. PET-MAD ran with D3 dispersion. The slab is Al80Cu30, with its lowest 60 atoms held, in a cell of 1.83 nm² by 27.5 Å, with a dipole correction. Its k-mesh is 2×2 shifted for structures and 3×3 for energies, which are extrapolated from a Gaussian smearing of 0.2 eV. Each energy had a search for lower electronic states. rev-vdW-DF2's also tested for a magnet, and the other methods have spin only where it found one. In a bond or a structure the slab's atoms are marked (s) and the layer's (l), and z is from the slab's highest atom under the layer alone. Atoms count as bonded within 1.22 times the sum of their covalent radii plus 0.1 Å, and hollows of different stacking aren't told apart. Wavenumbers are with the slab held still, so by the reduced mass the stretch of a bond to one of its atoms is too low, by up to about half where that atom is much the lighter. The layer is held still too, so the stretch of a heavy atom's bond to one of its light atoms can be several times too low. The layer's copies are spectators, and whatever the equation names is added to them. Every structure has that same count, which stay whole on the slab but are arranged anew, and its energy is taken against the layer alone, as its own search arranged it, which needn't be the lowest way. What is added can squeeze the spectators into the rest of a small cell, which can cost more than on a wide face at this coverage. Only a metal atom that is added, bare or in a complex, may bond to spectators, and not if one of its ligands is their like. Any other bond to one counts as another species, and so as another step. Whether such a layer would form, or last at a process's temperature, isn't tested here. Each reactant and product is at its lowest found, in a cell of its own with the whole layer. But Cu(hfac)(cod)* was sought by landing the free molecule, so a lower form may lie behind a barrier. A path may pass through such a form, and the values still count from the given one.", "the_layer_alone_in_rev-vdW-DF2": {"copies_by_their_bonds": {"H to 2 Al": 12, "H to 1 Al": 11, "H to 1 Al and 1 Cu": 2}, "copies_under_a_slab_atom": 1, "it_rebuilds_the_face": "It moves atoms of the slab by up to about 1.4 Å."}, "search": "The learned potential PET-MAD began 64 scans, and refined the lowest. DFT tried 2 of its lowest paths, and a lower one may exist. Moves between sites, of the spectators too, are taken to be faster than the step.", "known_errors": ["Against 15 barriers of small molecules on Ru, Rh, Ir and NiAl, derived from measurements (three are those of functionals that match molecular beams, one of them RPBE), the mean absolute error was 0.41 eV (46% of the mean size) in rev-vdW-DF2, 0.50 (55%) in r²SCAN+rVV10, 0.35 (39%) in optB88-vdW and 0.16 (18%) in RPBE. On average rev-vdW-DF2 put the 7 from the gas 0.56 eV (77%) too low, the 5 splittings on the surface 0.29 eV (31%) too low and the 3 recombinations 0.28 eV (22%) too high. In rev-vdW-DF2, 29 differences between them of over 0.2 eV (0.87 on average) were 58% off, and 86% had the right sign. So rev-vdW-DF2 missed our pass mark (0.2 eV and 25%, with differences under 50% off and 85% right in sign). RPBE met it. Trends between faces are barely tested. No measured case had a halogen, a precursor or a large ligand, or was on Mo or a silicide.", "In all 26 whole reactions that were checked against tabulated enthalpies (of metal halides, carbonyls and RuO₄), all four methods put the way from the gaseous precursor to the film too far uphill, by a mean 1.6 to 1.9 eV a molecule (47% to 57% of the mean size). Their spread doesn't show this error, and how it's shared among the steps is unknown.", "That check is of clean faces. Among spectators only two values were checked, water's binding among O on Ru and CO's barrier to burning among O on Rh (with 0.44 of a layer, against the measured 0.5), and the mean absolute error was 0.18 eV (20% of the mean size) in rev-vdW-DF2, 0.33 (37%) in r²SCAN+rVV10, 0.18 (21%) in optB88-vdW and 0.27 (30%) in RPBE. These are too few for a pass.", "A lower arrangement may exist. A fragment that is no step's reactant has seldom had such a start.", "Of 161 random states and tops on covered faces, a search twice as long from another seed found one lower by over 0.1 eV for 29 (18%), by 1.12 eV at most, and only a higher one for 25. It found one for 1 of the 2 that had none.", "In 14 random cases with no spin in the narrower cells, VASP's r²SCAN+rVV10 gave the saddles' heights over their two ends within 0.008 eV of this program's on average (1.0% of their mean size), and 0.04 eV at worst."], "outcome": "On the lowest proposed path DFT couldn't converge this step's saddle, so the barrier is only an estimate, which may be too high or too low. The top is no stationary point: DFT relaxed it with its reacting coordinates held where PET-MAD's path was highest, and with springs on any other bond within the adsorbate that was about to part. Its distances from the slab were held too, as a first relaxation slid away from that point or was otherwise unsound. ", "in_rev-vdW-DF2": {"apart": {"Cu(hfac)(cod)*": "Cu to 1 Al; O to 1 Al (×2); C to 1 Al; Cu to a spectator's H", "H*": "H to 1 Al and 1 Cu"}, "at_the_top": {"bonds_to_the_slab_Å": {"Cu1–Al(s)": [2.53], "O22–Al(s)": [1.94], "C23–Al(s)": [2.08], "O27–Al(s)": [1.79], "H36–Al(s)": [2.02]}, "own_bonds_Å": {"Cu1–C2": 2.17, "Cu1–C4": 2.19, "C2–C4": 1.38, "C4–C6": 1.51, "C6–C9": 1.55, "Cu1–C12": 2.28, "C9–C12": 1.5, "Cu1–C14": 2.37, "C12–C14": 1.36, "C14–C16": 1.5, "C2–C19": 1.5, "C16–C19": 1.55, "O22–C23": 1.5, "C23–C24": 1.49, "C24–C26": 1.35, "C26–O27": 1.33, "C26–C28": 1.52, "C28–F29": 1.36, "C28–F30": 1.35, "C28–F31": 1.36, "C23–C32": 1.52, "C32–F33": 1.38, "C32–F34": 1.35, "C32–F35": 1.35, "O22–H36": 1.25}, "bader_charge_e": -1.46, "bader_charges_e": {"Cu1": 0.43, "C2": -0.1, "C4": -0.1, "C6": 0.05, "C9": 0.04, "C12": -0.09, "C14": -0.07, "C16": 0.05, "C19": 0.04, "O22": -1.12, "C23": -0.12, "C24": -0.03, "C26": 0.62, "O27": -1.36, "C28": 1.73, "F29": -0.62, "F30": -0.64, "F31": -0.63, "C32": 1.69, "F33": -0.66, "F34": -0.63, "F35": -0.62}, "work_function_eV": {"the_layer_alone": 5.19, "with_it": 4.45}, "to_the_nearest_spectators_Å": ["Cu1–H(l) 1.63", "Cu1–H(l) 1.77", "H3–H(l) 2.12"]}}, "notes": ["Cu(hfac)(cod)* is bound differently on the clean face (Cu to 1 Al; O to 1 Al; C to 1 Al; O to 2 Al), so the two faces' values are of unlike states.", "Some of the clean face's values are from a cell of another width.", "The clean face's top is no saddle."], "doubts": ["Some of these results are doubtful; see the notes after them."], "notes_on_the_results": {"doubts": ["Cu(hfac)(cod)*, with the layer, moves an atom of the slab by about 1.35 Å, so it doesn't simply lie on the face as that was cut.", "In rev-vdW-DF2 1 of 7 starts of Cu(hfac)(cod)* didn't stay as they were. The lowest of those became Cu(cod)* + hfac*, 0.52 eV above the given state, which may be short-lived.", "On PET-MAD 17 of 112 starts of Cu(hfac)(cod)* broke up, so it may split where it reaches the slab, as most of those starts put it in a ready hole in the layer. Its state is only the lowest that stayed whole.", "In rev-vdW-DF2 4 of 5 starts of Cu(hfac)(cod)* on the clean face didn't stay as they were. The lowest of those became Cu(cod)* + hfac*, 0.62 eV below the given state, which may be short-lived.", "On PET-MAD 19 of 112 starts of Cu(hfac)(cod)* on the clean face broke up, so it may split as it lands. Its state is only the lowest that stayed whole.", "H*, with the layer, moves an atom of the slab by about 1.44 Å, so it doesn't simply lie on the face as that was cut.", "The top, with the layer, moves an atom of the slab by about 1.43 Å, so it doesn't simply lie on the face as that was cut."]}, "run_times": ["a search for a fragment's layers with the learned potential PET-MAD (153 atoms): 3,264 s on 16 vCPUs (AMD EPYC).", "anneals by molecular dynamics, and relaxations with a learned potential, and not DFT (135 atoms): 103 s on one shared H100.", "relaxations with a learned potential, and not DFT (135 atoms): 2 s on one shared H100.", "rev-vdW-DF2 relaxation of a slab in our DFT code, 5 runs (135 atoms): 84 to 272 s each on 16 vCPUs (AMD EPYC, Intel Xeon).", "rev-vdW-DF2 single point on a slab in our DFT code, with a search for lower electronic states, 4 runs (135 to 171 atoms): 34 to 1,133 s each on 16 vCPUs (AMD EPYC, Intel Xeon).", "a search for a fragment's poses with the learned potential PET-MAD (145 atoms): 3,083 s on 16 vCPUs (AMD EPYC).", "a search for a step's saddles with the learned potential PET-MAD, 2 runs (146 to 171 atoms): 4,485 to 6,037 s each on 16 vCPUs (AMD EPYC).", "a search for a fragment's poses among spectators with the learned potential PET-MAD (170 atoms): 3,930 s on 16 vCPUs (AMD EPYC).", "rev-vdW-DF2 search for a saddle and its ends in our DFT code, with the learned potential PET-MAD choosing the steps (171 atoms): 13,959 s on 16 vCPUs (Intel Xeon).", "r²SCAN+rVV10 single point on a slab in our DFT code, with a search for lower electronic states, 2 runs (135 to 171 atoms): 271 to 733 s each on 16 vCPUs (Intel Xeon).", "optB88-vdW single point on a slab in our DFT code, with a search for lower electronic states, 2 runs (135 to 171 atoms): 224 to 276 s each on 16 vCPUs (Intel Xeon).", "RPBE single point on a slab in our DFT code, with a search for lower electronic states, 2 runs (135 to 171 atoms): 71 to 111 s each on 16 vCPUs (AMD EPYC, Intel Xeon).", "rev-vdW-DF2 relaxation of a held top in our DFT code, with the learned potential PET-MAD choosing the steps (171 atoms): 299 s on 16 vCPUs (Intel Xeon).", "rev-vdW-DF2 force constants of an adsorbate by finite differences in our DFT code, 6 runs (171 atoms): 1,096 to 3,327 s each on 16 vCPUs (Intel Xeon)."]}